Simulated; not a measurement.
{"formula": "MgPt2", "space_group": "C2/m", "property": "orbital make-up of the electronic states", "method": {"name": "r²SCAN, with Löwdin's projections of the states", "program": "our DFT code", "known_error": "In our tests on 61 crystals, our DFT code and VASP agreed within 0.05 eV on a centre and 1 point on a share nine times in ten, but another choice of orbitals often changes a share by 10 to 60% of itself, and typically moves a centre by 0.1 eV, or by 0.3 for an early metal's d and 0.7 for a metal's p."}, "notes": ["Our DFT code projects the states on free atoms' orbitals, made orthogonal by Löwdin's method, and our own script averages over energy, so counts and shares are approximate.", "A shell's centre is the mean energy of the middle 80% of its filled states, over all its element's atoms, and its marks are the means around their 10% and 90% points. Its count includes its share of the bonds, so a formally empty shell has one too.", "Energies are from the Fermi level, and states are counted down to −12 eV. A shell may have gaps between its marks, so its centre is a mean and needn't be a level. Weight in a distant band can pull a mark far out, and the centre too.", "Densities of states are of both spins, and are converged to about 5%, except beside narrow peaks and in dips. Those at the Fermi level are averaged over about 0.1 eV, so beside a steep edge they take in its tail.", "The rest of the states lies in shells that aren't named, such as most elements' outer s, or in no orbital, as between the atoms. Most metals' empty p shells aren't projected on, so their neighbours' counts and shares take in part of that weight.", "These states are calculated without spin–orbit coupling, which would split Pt 5d."], "structure": {"cell": {"a": 8.733, "b": 3.994, "c": 5.523, "beta": 106.72}, "sites": [["Mg", "4i", 0.3438, 0, 0.1824], ["Pt", "2a", 0, 0, 0], ["Pt", "2c", 0, 0, 0.5], ["Pt", "4i", 0.3283, 0, 0.6729]], "relaxed_in": "r²SCAN", "starting_structure": "a calculated one from the Alexandria database"}, "values": {"filled_shells": {"Pt 5d": {"electrons_per_atom": 9.2, "centre_eV": -3.14, "lower_mark_eV": -5.3, "upper_mark_eV": -1.0}}, "states_at_the_fermi_level_per_eV_per_atom": 0.52, "mean_states_per_eV_per_atom_in_ranges_from_the_fermi_level": {"−1.5 to 0 eV": 0.87, "−0.3 to 0 eV": 0.58, "0 to 0.3 eV": 0.43, "0 to 1.5 eV": 0.3}, "shares_at_the_fermi_level_percent": {"Pt 5d": 76, "the rest": 24}, "states_at_the_fermi_level_per_eV_per_atom_of_its_element": {"Pt 5d": 0.6}}, "ground_state": {"method": "r²SCAN", "program": "our DFT code", "energy_above_hull_meV_per_atom": 25, "magnetic_order": "none"}, "notes_on_the_results": {"notes": ["Within 1.5 eV of the Fermi level the density of states, per eV and atom and averaged over about 0.1 eV, is highest (1.23) at the lower end of that range. Within 1.5 eV of the Fermi level it is lowest (0.21) at the upper end of that range.", "The remaining notes are on the crystal's structure and ground state.", "Another structure of this formula, one from Alexandria in space group I4_1/amd, lies 25 meV per atom below the crystal."]}, "run_times": {"this_property": ["Our DFT code, r²SCAN single point with density of states (6 atoms, 700 k-points, 4,212-point k-mesh for the density of states): 28 s on 16 vCPUs (Intel Xeon)."]}}